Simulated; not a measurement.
{"formula": "PbHgGa2I8", "space_group": "C2/m", "property": "orbital make-up of the electronic states", "method": {"name": "r²SCAN+rVV10, with Löwdin's projections of the states", "program": "our DFT code", "known_error": "In our tests on 61 crystals, our DFT code and VASP agreed within 0.05 eV on a centre and 1 point on a share nine times in ten, but another choice of orbitals often changes a share by 10 to 60% of itself, and typically moves a centre by 0.1 eV, or by 0.3 for an early metal's d and 0.7 for a metal's p."}, "notes": ["Our DFT code projects the states on free atoms' orbitals, made orthogonal by Löwdin's method, and our own script averages over energy, so counts and shares are approximate.", "A shell's centre is the mean energy of the middle 80% of its filled states, over all its element's atoms, and its marks are the means around their 10% and 90% points. Its count includes its share of the bonds, so a formally empty shell has one too.", "Energies are from the valence-band top, and states are counted down to −17 eV. A shell may have gaps between its marks, so its centre is a mean and needn't be a level. Weight in a distant band can pull a mark far out, and the centre too.", "The shares of the highest filled and the lowest empty state are means over any states that are degenerate with them. Those within 0.3 eV can differ, since a flatter band nearby can outweigh that state.", "These states are calculated without spin–orbit coupling, which would split Hg 5d, I 5p and Pb 6p.", "The remaining notes are on the crystal's structure and ground state.", "Without spin–orbit coupling, the gap in r²SCAN+rVV10 of a compound of Pb, Bi or Po can be far wider than the real one, as it is in PbTe and Bi₂Te₃.", "With spin–orbit coupling a gap in r²SCAN+rVV10 is usually too narrow, so it needn't be nearer the real one than the gap without."], "caution": "Some of these results are doubtful; see the notes after them.", "structure": {"cell": {"a": 12.45, "b": 8.646, "c": 10.378, "beta": 114.72}, "sites": [["Pb", "2a", 0, 0, 0], ["Hg", "2c", 0, 0, 0.5], ["Ga", "4i", 0.4113, 0, 0.1905], ["I", "4i", 0.2417, 0, 0.941], ["I", "4i", 0.3228, 0, 0.3698], ["I", "8j", 0.0579, 0.2716, 0.2373]], "relaxed_in": "r²SCAN+rVV10", "starting_structure": "a calculated one from the Alexandria database"}, "values": {"filled_shells": {"Pb 6s": {"electrons_per_atom": 2.0, "centre_eV": -7.62, "lower_mark_eV": -8.7, "upper_mark_eV": -2.7}, "Pb 6p": {"electrons_per_atom": 1.5, "centre_eV": null, "lower_mark_eV": null, "upper_mark_eV": -1.5}, "Hg 5d": {"electrons_per_atom": 10.0, "centre_eV": -4.08, "lower_mark_eV": -4.1, "upper_mark_eV": -4.0}, "Ga 4s": {"electrons_per_atom": 1.1, "centre_eV": -7.22, "lower_mark_eV": -12.8, "upper_mark_eV": -5.5}, "Ga 4p": {"electrons_per_atom": 1.8, "centre_eV": null, "lower_mark_eV": null, "upper_mark_eV": -2.1}, "I 5p": {"electrons_per_atom": 5.2, "centre_eV": -1.87, "lower_mark_eV": -3.9, "upper_mark_eV": -0.7}}, "shares_within_0.3_eV_of_the_valence_band_top_percent": {"I 5p": 39, "the rest": 60}, "shares_within_0.3_eV_of_the_conduction_band_bottom_percent": {"Pb 6p": 39, "I 5p": 30, "Ga 4s": 18, "Ga 4p": 4, "the rest": 10}, "shares_of_the_highest_filled_state_percent": {"I 5p": 43, "the rest": 57}, "shares_of_the_lowest_empty_state_percent": {"Pb 6p": 46, "I 5p": 19, "Ga 4s": 17, "Ga 4p": 5, "the rest": 12}}, "ground_state": {"method": "r²SCAN+rVV10", "program": "our DFT code", "energy_above_hull_meV_per_atom": 67, "magnetic_order": "none"}, "notes_on_the_results": {"notes": ["Part of Pb 6p lies far down, among the s bands, which pull its lower mark down to −10.9 eV, and can pull its centre too, which comes out at −3.43 eV, so neither is given as a value.", "Part of Ga 4p lies far down, among the s bands, which pull its lower mark down to −12.3 eV, and can pull its centre too, which comes out at −5.49 eV, so neither is given as a value.", "The rest of the states lies in shells that aren't named, such as most elements' outer s, or in no orbital, as between the atoms. At the valence-band top it is so large that the named shells are a poor description. Most metals' empty p shells aren't projected on, so their neighbours' counts and shares take in part of that weight.", "The remaining notes are on the crystal's structure and ground state.", "The crystal's relaxation moved far from the starting structure."]}, "run_times": {"this_property": ["Our DFT code, r²SCAN+rVV10 single point with density of states (12 atoms, 48 k-points, 384-point k-mesh for the density of states): 89 s on 16 vCPUs (Intel Xeon)."]}}